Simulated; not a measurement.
{"formula": "Ti3AlN", "space_group": "Pm-3m", "property": "dilute substitutional solute", "of": {"solute": "Cu"}, "method": {"name": "r²SCAN supercell, relaxed in a fixed cell and corrected for its strain", "program": "dft", "known_error": "In pure non-magnetic metals, plain r²SCAN missed 22 measured heats of solution by 0.13 eV on average and up to 0.5, 32 changes of volume by 0.6 Å³ and up to 3.8, with transition metals' the worst, and 18 bindings with a vacancy by 0.07 eV and up to 0.2, and all three heats at saturation were 0.3 to 0.7 eV too high; no compound was checked."}, "notes": ["One atom of Cu took the place of one of Al or Ti or N in a supercell of 60 atoms that repeats every 10.1 Å, and the atoms were relaxed in the fixed cell. Each of three unlike sites was calculated.", "Only the kinds of vacancy beside the solute were calculated, and the host's commonest may be another.", "The remaining notes are on the crystal's structure and ground state.", "A real form can lie above another if it is made at high pressure or temperature. DFT can also misrank two forms, as r²SCAN puts rutile above anatase, and hcp Co above bcc."], "values": {"replaces": "Al", "heat_of_solution_from_its_element_eV": -0.34, "chemical_potential_of_the_replaced_atom_for_that_heat_from_its_element_eV": -0.78, "heat_of_solution_at_saturation_eV": 0.04, "change_of_volume_Å3_per_solute_atom": -2.8, "strongest_binding_with_a_neighbouring_vacancy_that_is_not_rare_at_that_chemical_potential_eV": -0.13, "that_vacancy_is_of": "Ti"}, "structure": {"cell": {"a": 4.111}, "sites": [["Ti", "3c", 0, 0.5, 0.5], ["Al", "1a", 0, 0, 0], ["N", "1b", 0.5, 0.5, 0.5]], "relaxed_in": "r²SCAN", "starting_structure": "a calculated one from the Materials Project"}, "ground_state": {"method": "r²SCAN", "program": "dft", "energy_above_hull_meV_per_atom": 54, "magnetic_order": "none"}, "notes_on_the_results": {"notes": ["Its heat of solution on Al is −0.34 eV, counted from fcc Cu (space group Fm-3m), so dissolving it gives off heat. By these energies the host lies above a mixture of other phases, and so can't grow in equilibrium. The conditions that those would set stand in for its growth, with a chemical potential, counted from the element at 0 K, of −0.78 eV for Al. The heat would be 1.37 eV on Ti and 2.61 eV on N. At saturation the heat on Al is 0.04 eV, with chemical potentials, counted from the elements at 0 K, of −0.38 eV for Cu and −0.78 eV for Al, in equilibrium with solid Ti₂N from the Materials Project, solid Ti₆Al₂N (structure by analogy), solid Ti₂AlN from the Materials Project and solid Ti₃CuAl₂N (structure by analogy). That heat depends on how stable solid Ti₆Al₂N and solid Ti₃CuAl₂N really are, for which only a predicted structure was used. The higher the heat at saturation, the less dissolves. The host lies 28 meV per atom above its competing phases of other formulas, and is taken as level with them for the chemical potentials, which is a convention: setting them by the host and some of those phases could move a heat by many times that much.", "With the Cu on Al, relaxing moves the nearest atoms: 12 Ti by 0.01 Å inwards. The Cu stays on the site, and as nearest neighbours has 12 Ti at 2.90 Å. By the cell's stress and the host's bulk modulus, each atom of Cu would shrink the crystal by 2.8 Å³, or 20% of a mean atom's volume. The Cu has next to no moment.", "On Ti the Cu would change the volume by −3.8 Å³, and has 2 N at 1.94 Å. On N it would change the volume by +19.0 Å³, and has 6 Ti at 2.21 to 2.35 Å.", "Its binding energy with a vacancy of Ti at 2.91 Å is −0.13 eV, so they repel. There the Cu, which is on Al, moves 0.16 Å away from the empty site. With other neighbours it is −0.23 eV for Al at 4.11 Å. Each is counted from the solute and the vacancy in cells of their own, with every cell corrected for its strain. A lone vacancy takes 1.45 eV on Ti and 1.92 eV on Al, in the growth for which the heat of solution is given. A kind that takes over 0.3 eV more than the cheapest is rare, and its binding doesn't count.", "No site between the atoms was calculated. Each cell was relaxed again after the Cu, or a lone vacancy's neighbour, had been pushed 0.3 Å off its place, so that no symmetry could hold it. That lowered the cell's energy by 0.13 eV for the lone Cu on N, and the results above are for that form. A lower form may still have been missed. Zero-point motion and the entropy of vibrations are left out.", "The remaining notes are on the crystal's structure and ground state.", "The crystal lies 54 meV per atom above another structure of this formula, one built by analogy with a form of Hf₃AlN, in space group Cmcm."]}, "run_times": {"this_property": ["Choice of a supercell: 2 s on 16 vCPUs (Intel Xeon).", "r²SCAN single point (5 atoms, 2,304 k-points): 21 s on 4 vCPUs (Intel Xeon 6975P-C).", "r²SCAN single point, 2 runs (5 atoms, 2,304 k-points): 23 to 24 s each on 4 vCPUs (AMD EPYC).", "r²SCAN single point, 24 runs: from 38 s (60 atoms, 3×3×3 k-mesh, spin-polarised) to 4.2 min (60 atoms, 192 k-points) on 16 vCPUs (AMD EPYC), summing to 53 min.", "r²SCAN relaxation in a fixed cell, 22 runs (3×3×3 k-mesh): from 25 s (60 atoms, 4 steps) to 1.9 min (60 atoms, 8 steps) on 16 vCPUs, summing to 25 min.", "Together these used 21 vCPU-hours.", "Its runs, timed or not, include those on the perfect crystal, but not any shared ones behind its elements' energies and its competing phases."]}}